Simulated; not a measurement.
{"formula": "Ti6MnFe5", "space_group": "Cmmm", "property": "electric field gradients and quadrupole couplings", "method": {"name": "r²SCAN", "program": "dft", "known_error": "In our tests on 74 crystals, 83 quadrupole couplings of various elements lay typically 10% from the measured ones, and within 25% four times in five, though small ones can be far off."}, "caution": "Some of these results are doubtful; see the notes after them.", "values": {"sites": null}, "structure": {"cell": {"a": 4.158, "b": 12.472, "c": 5.882}, "sites": [["Ti", "4k", 0, 0, 0.2485], ["Ti", "8n", 0, 0.334, 0.2492], ["Mn", "2b", 0.5, 0, 0], ["Fe", "2c", 0.5, 0, 0.5], ["Fe", "4i", 0, 0.1676, 0], ["Fe", "4j", 0, 0.1669, 0.5]], "relaxed_in": "r²SCAN", "starting_structure": "a calculated one from the Alexandria database"}, "ground_state": {"method": "r²SCAN", "program": "dft", "energy_above_hull_meV_per_atom": 0, "magnetic_order": "none"}, "notes_on_the_results": {"notes": ["The gradients are for atoms at rest. Vzz is the tensor's principal value of largest size, in 10²¹ V/m², and η its asymmetry. C_Q is the size of eQVzz/h, for ⁵⁵Mn, which has spin 5/2 and Q = +330 mb (Stone, IAEA, INDC(NDS)-0833, 2021). A site's number counts its element's sites in the structure's order. None is given as a value, since a gradient at Mn didn't settle.", "The gradient at Mn didn't settle, since its Vzz of about −0.26 changes by 0.12 on a coarser mesh of k-points.", "Vzz at other sites: Ti1 −0.30, Ti2 +0.17, Fe1 −1.81, Fe2 +1.09, Fe3 +0.20. Vzz at Ti2 and Fe3 is unsure, since it changes much with the k-points.", "At another element's site that isn't called unsure, a coarser mesh of k-points may change the gradient by up to a quarter, or by 0.04 × 10²¹ V/m² where it is small."]}, "run_times": {"this_property": ["r²SCAN single point with electric field gradients (12 atoms, 1,200 k-points): 27 s on 16 vCPUs (AMD EPYC).", "r²SCAN single point with electric field gradients (12 atoms, 560 k-points): 49 s on 4 vCPUs (AMD EPYC).", "Together these used 10 vCPU-minutes."]}}